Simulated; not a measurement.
{"formula": "RbFeF3", "space_group": "Cmmm", "property": "magnetic ordering temperature, exchange couplings and magnons", "method": {"name": "r²SCAN+U (U = 2.5 eV on Fe) fit to collinear orders' energies, with a classical Monte Carlo", "program": "The DFT code and UppASD 6.0.2", "known_error": "On oxides and fluorides with a U it was mostly too low, and came within a quarter of the measured ordering temperature for 7 of 9 in our first test but only 1 of 11 in a second, where it gave 0.1 to 2 times the measured one, and it was far too high for a ferromagnetic iodide."}, "notes": ["The couplings are from the energies of collinear orders, with the relaxed crystal held. 15 runs were made, in cells of up to 20 atoms. The k-meshes have 32 to 64 points.", "The magnons are from linear spin-wave theory without anisotropy.", "The Curie–Weiss temperature is much rougher than an ordering temperature, and can have the wrong sign where couplings compete.", "A coupling's neighbours are the number of such pairs that an atom of its first site has, on average.", "With the same couplings, quantum spins S would have mean-field and Curie–Weiss temperatures (S + 1)/S times as large as these classical ones.", "With a U the couplings and magnons may still be too strong. Classical spins order too low, which can hide that in the temperature.", "The remaining notes are on the crystal's structure and ground state.", "In our tests on five chlorides and bromides, the gap in r²SCAN with a U was up to 1.5 eV too narrow. We have tested no fluoride, whose gap may be several eV too narrow.", "r²SCAN+U can choose the wrong magnetic order, or give one to a crystal that really has none.", "With a U, an order of the d orbitals can distort a crystal far more than it really does."], "caution": "The crystal's structure or ground state is in some doubt; see the notes after the results.", "structure": {"cell": {"a": 5.769, "b": 5.952, "c": 4.228}, "sites": [["Rb", "2a", 0, 0, 0], ["Fe", "2c", 0.5, 0, 0.5], ["F", "2b", 0.5, 0, 0], ["F", "4f", 0.25, 0.25, 0.5]], "relaxed_in": "r²SCAN+U (U = 2.5 eV on Fe)", "starting_structure": "a calculated one from the Materials Project"}, "values": {"neel_temperature_K": 100, "mean_field_temperature_K": 141, "curie_weiss_temperature_K": -151, "model_keeps_the_order": true, "magnon_bandwidth_meV": 18, "fastest_magnon_speed_km_per_s": 6.8, "mean_spins_with_what_they_induce_μB": {"Fe": 4.0}, "chief_couplings": [{"pair": "Fe–Fe", "distance_Å": 4.14, "neighbours": 4, "spins": "opposed", "J_meV": -6.49}, {"pair": "Fe–Fe", "distance_Å": 4.23, "neighbours": 2, "spins": "opposed", "J_meV": -5.87}, {"pair": "Fe–Fe", "distance_Å": 5.77, "neighbours": 2, "spins": "parallel", "J_meV": -0.13}, {"pair": "Fe–Fe", "distance_Å": 5.92, "neighbours": 8, "spins": "parallel", "J_meV": -0.09}, {"pair": "Fe–Fe", "distance_Å": 5.95, "neighbours": 2, "spins": "parallel", "J_meV": -0.11}, {"pair": "Fe–Fe", "distance_Å": 8.29, "neighbours": 4, "spins": "parallel", "J_meV": -0.04}]}, "measured": ["The measured Néel temperature is 102 K, by magnetisation and Mössbauer spectroscopy (Wertheim et al., Journal of Applied Physics, 1968).", "Measured on RbFeF3 (Pm-3m): Curie-Weiss temperature -88 K.", "Measured on RbFeF3 (cubic perovskite-related, Pm-3m): Néel temperature 105 K (neutron diffraction).", "Measured on RbFeF3 (Pm-3m): Néel temperature 102 K (Mossbauer spectroscopy).", "Measured on RbFeF3 (perovskite, Pm-3m): Néel temperature 103 K (becomes ferrimagnetic below 87 K)."], "ground_state": {"method": "r²SCAN+U", "program": "dft", "energy_above_hull_meV_per_atom": 6, "magnetic_order": "antiferromagnetic"}, "notes_on_the_results": {"notes": ["They are fitted to E = −Σ J e·e over pairs of unit vectors, so a positive J favours parallel spins. There are 7 couplings, out to 8.3 Å, which take in those of longer bonds. Of the couplings, 1 is too small to tell from none, and taken as none. The fit has no separate term for one bond within that reach, at 7.30 Å, so its coupling is either missing or taken in by others. The fit misses the energies by 0.02 meV per spin, where those energies span 38 meV per spin.", "All of one atom's couplings add up to: Fe +36.3 meV. In such a sum each counts as positive where it favours this order. In the model, parallel spins lie 38 meV per spin above this order, with the structure held.", "In the model this order is stable against every small turn, so no spiral, canting or other order lies lower.", "The remaining notes are on the crystal's structure and ground state.", "The crystal's relaxation began in space group Pm-3m with 5 atoms in the primitive cell, and didn't keep that symmetry.", "The crystal lies 6 meV per atom above another structure of this formula, one built by analogy in space group I4/mcm."]}, "run_times": {"this_property": ["r²SCAN+U single point, 15 runs (spin-polarised): from 11 s (10 atoms, 4×4×4 k-mesh) to 31 s (20 atoms, 32 k-points) on 4 vCPUs (AMD EPYC), summing to 4.9 min.", "UppASD, classical Heisenberg Monte Carlo temperature scan with the model's ground state and spin waves (2 spins and 22 couplings per cell, supercells of some thousands of spins): 24 s on 16 vCPUs (AMD EPYC).", "Together these used 26 vCPU-minutes."]}}